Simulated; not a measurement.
{"formula": "C16H20MnN8O6", "space_group": "P-1", "property": "electronic permittivity and Born charges", "method": {"name": "HSE06 perturbation theory, with the ions held, on the structure from r²SCAN+rVV10, in its magnetic order", "program": "dft", "known_error": "In our tests of HSE06 on 15 magnetic insulators, beside four in which it gave no value or didn't finish, the electronic permittivity was typically 6% from the measured one, and no crystal's mean error was much over 10%, except in two compounds of Eu, whose values were 20 and 51% too high, but no tested crystal was molecular or hydrogen-bonded or was made of layers or chains."}, "notes": ["The indices and the reflectance, at normal incidence, hold well below the gap and above the vibrations, and the polarisability is by Clausius and Mossotti's relation. A single permittivity is a mean over directions, and the single index and the reflectance follow from the mean electronic permittivity. The principal indices are listed lowest first, and the birefringence is their spread.", "Tensors have x along a and y in the plane of a and b, and a Born tensor is that of the atom at its site's listed position, with a row for each direction of the field. An element's sites are numbered in the structure's order.", "The structure's stability wasn't tested in HSE06.", "The remaining notes are on the crystal's structure and ground state.", "r²SCAN makes azides too stable beside N₂. So an azide can seem stable though the real one would release energy by giving off N₂.", "Without a U, the gap in r²SCAN+rVV10 of a compound with moments on an open d shell can be several times too narrow.", "r²SCAN+rVV10 can choose the wrong magnetic order, or give one to a crystal that really has none."], "caution": "Some of these results are doubtful; see the notes after them.", "structure": {"cell": {"a": 5.255, "b": 9.573, "c": 10.326, "alpha": 68.46, "beta": 74.71, "gamma": 79.72}, "sites": [["Mn", "1a", 0, 0, 0], ["C", "2i", 0.0482, 0.6378, 0.8097], ["C", "2i", 0.122, 0.5122, 0.9386], ["C", "2i", 0.1455, 0.1046, 0.673], ["C", "2i", 0.3065, 0.6542, 0.5706], ["C", "2i", 0.3332, 0.1907, 0.5409], ["C", "2i", 0.3588, 0.1656, 0.413], ["C", "2i", 0.4413, 0.7733, 0.7009], ["C", "2i", 0.5001, 0.7154, 0.4529], ["O", "2i", 0.0527, 0.9379, 0.342], ["O", "2i", 0.2177, 0.0773, 0.7884], ["O", "2i", 0.2582, 0.0946, 0.0741], ["N", "2i", 0.2042, 0.5982, 0.273], ["N", "2i", 0.2299, 0.6915, 0.1612], ["N", "2i", 0.2552, 0.7864, 0.0463], ["N", "2i", 0.2758, 0.6871, 0.6903], ["H", "2i", 0.0424, 0.2633, 0.1606], ["H", "2i", 0.0894, 0.3994, 0.2306], ["H", "2i", 0.192, 0.4079, 0.9143], ["H", "2i", 0.1655, 0.5835, 0.572], ["H", "2i", 0.2435, 0.0309, 0.175], ["H", "2i", 0.2307, 0.0932, 0.4051], ["H", "2i", 0.2818, 0.5436, 0.9695], ["H", "2i", 0.4393, 0.1245, 0.0304], ["H", "2i", 0.3998, 0.793, 0.8017], ["H", "2i", 0.5113, 0.695, 0.3552]], "relaxed_in": "r²SCAN+rVV10", "starting_structure": "a measured one from the Crystallography Open Database"}, "values": {"electronic_permittivity": 2.85, "refractive_index": 1.69, "principal_refractive_indices": [1.518, 1.65, 1.881], "birefringence": 0.362, "reflectance_below_the_gap": 0.066, "electronic_polarisability_Å3_per_formula_unit": 42.3, "electronic_permittivity_tensor": [[2.65, 0.26, -0.25], [0.26, 2.5, -0.17], [-0.25, -0.17, 3.4]], "born_charges_e": [{"site": "Mn", "mean": 2.47, "tensor": [[2.0, -0.03, 0.21], [-0.11, 2.41, 0.15], [0.17, -0.4, 2.99]]}, {"site": "C1", "mean": 0.3, "tensor": [[0.36, 0.09, -0.22], [0.07, 0.02, -0.14], [-0.33, -0.15, 0.53]]}, {"site": "C2", "mean": 0.07, "tensor": [[0.01, 0.05, 0.05], [0.04, 0.15, 0.04], [0.03, 0.05, 0.04]]}, {"site": "C3", "mean": 1.75, "tensor": [[2.3, 0.7, 0.18], [0.76, 0.72, -0.1], [0.29, 0.18, 2.24]]}, {"site": "C4", "mean": 0.26, "tensor": [[0.3, -0.11, -0.51], [0.14, 0.07, -0.33], [0.12, 0.14, 0.42]]}, {"site": "C5", "mean": 0.21, "tensor": [[0.14, 0.13, 0.06], [0.1, 0.26, 0.14], [-0.02, 0.16, 0.24]]}, {"site": "C6", "mean": -0.28, "tensor": [[-0.06, 0.03, -0.06], [0.1, -0.12, -0.22], [0.25, -0.13, -0.67]]}, {"site": "C7", "mean": 0.15, "tensor": [[0.1, 0.07, 0], [-0.09, 0.09, 0.12], [-0.42, -0.3, 0.26]]}, {"site": "C8", "mean": -0.25, "tensor": [[-0.45, -0.3, 0.43], [-0.29, -0.23, 0.28], [0.16, 0.11, -0.06]]}, {"site": "O1", "mean": -1.4, "tensor": [[-2.04, -0.57, 0.19], [-0.63, -0.91, 0.16], [-0.11, -0.05, -1.26]]}, {"site": "O2", "mean": -1.48, "tensor": [[-1.22, -0.1, -0.39], [-0.14, -0.74, -0.13], [-0.12, -0.13, -2.48]]}, {"site": "O3", "mean": -1.35, "tensor": [[-1.34, -0.24, 0.45], [-0.31, -1.23, 0.05], [0.37, 0.13, -1.47]]}, {"site": "N1", "mean": -1.24, "tensor": [[-0.44, -0.12, 0.01], [-0.07, -0.98, 1.0], [-0.05, 0.9, -2.31]]}, {"site": "N2", "mean": 1.37, "tensor": [[-0.15, 0.06, -0.11], [0, 0.71, -1.8], [0.06, -1.7, 3.56]]}, {"site": "N3", "mean": -1.51, "tensor": [[-0.73, -0.03, 0.2], [0.07, -1.21, 0.9], [0.12, 0.99, -2.6]]}, {"site": "N4", "mean": -0.31, "tensor": [[-0.2, 0.07, 0.33], [-0.02, -0.09, 0.19], [0.23, 0.16, -0.62]]}, {"site": "H1", "mean": 0.13, "tensor": [[0.06, -0.09, 0.03], [-0.13, 0.24, 0.13], [0.1, 0.18, 0.1]]}, {"site": "H2", "mean": 0.09, "tensor": [[0.07, 0, 0.01], [0.06, 0.24, 0], [0.02, -0.12, -0.05]]}, {"site": "H3", "mean": 0.0, "tensor": [[0.11, 0.05, 0.03], [0.02, -0.09, -0.04], [0, -0.03, -0.02]]}, {"site": "H4", "mean": 0.21, "tensor": [[0.18, 0.02, 0.03], [0.01, 0.22, -0.04], [-0.04, -0.03, 0.23]]}, {"site": "H5", "mean": 0.66, "tensor": [[0.45, 0.09, -0.44], [0.07, 0.45, -0.2], [-0.24, -0.18, 1.07]]}, {"site": "H6", "mean": 0.22, "tensor": [[0.29, 0.08, 0.05], [0.08, 0.25, 0.01], [0, 0.04, 0.13]]}, {"site": "H7", "mean": 0.0, "tensor": [[-0.12, -0.08, -0.05], [-0.04, 0.09, 0.03], [-0.03, 0.04, 0.02]]}, {"site": "H8", "mean": 0.73, "tensor": [[1.01, 0.19, -0.41], [0.28, 0.49, -0.13], [-0.64, -0.2, 0.68]]}, {"site": "H9", "mean": 0.25, "tensor": [[0.15, -0.02, 0.01], [-0.01, 0.22, 0.05], [0.04, 0.06, 0.38]]}, {"site": "H10", "mean": 0.18, "tensor": [[0.23, 0.05, 0.02], [0, 0.17, -0.03], [0.1, 0.07, 0.14]]}]}, "ground_state": {"method": "r²SCAN+rVV10", "program": "dft", "energy_above_hull_meV_per_atom": 247, "magnetic_order": "ferromagnetic", "kind_of_order_is_decided_in_this_method": false}, "notes_on_the_results": {"notes": ["Where the gap without exact exchange is narrow or closed, as it is here, HSE06's electronic permittivity can be far off.", "The remaining notes are on the crystal's structure and ground state.", "Its volume ends 6% smaller than in the measured structure from which it began. The calculation leaves out thermal and zero-point expansion.", "The magnetic order is undecided, since the lowest states are too close to rank with confidence."]}, "run_times": {"this_property": ["HSE06 single point (51 atoms, 24 k-points, spin-polarised): 2.4 min on 16 vCPUs (Intel Xeon).", "HSE06 DFPT permittivity and Born charges with their ground state (51 atoms, 24 k-points, further k-points of its own for the field's response, spin-polarised): 24 min on 32 vCPUs (Intel Xeon).", "Together these used 14 vCPU-hours."]}}